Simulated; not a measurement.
{"formula": "TaCrB2", "space_group": "Amm2", "property": "relaxed structure and formation energy", "method": {"name": "r²SCAN", "program": "dft", "known_error": "On alloys and other crystals with few anions or none in our tests, it missed measured formation enthalpies by 0.05 eV per atom and volumes by 1.5% on average. Its competing phases and elements may have used any of our builds. Put on one zero, their energies agreed within 0.13 meV per atom in nine of ten, but about one magnetic run in fifty ended in another state."}, "notes": ["A learned potential took the relaxation's first steps, and DFT finished it. No distortion of lower symmetry was looked for, except any that an order of spins or orbitals brings, so the crystal may be unstable against one.", "The values with spin–orbit coupling rest on a further run, with no atom moved. All the others leave it out.", "The hull is built from a list of measured and predicted phases of these elements, in the same method. Most of those were relaxed by a learned potential and then loosely by DFT, which in a few left the potential's cell as it was.", "In our tests the cohesive energies of 22 transition metals missed by 0.4 eV per atom on average, and a compound carries its elements' errors in proportion.", "The states at the Fermi level are averaged over about 0.1 eV.", "A label such as B1 counts that element's sites, in the structure's order.", "The formation energy is relative to bcc Ta, antiferromagnetic bcc Cr and α-rhombohedral B.", "Our list of phases has no other structure of this formula, so none was compared.", "r²SCAN puts the magnetic metals Cr, Fe and Co too low in energy beside many of their compounds, so one that has been made can seem unstable, most of all where that element is among its competing phases. In our tests, the formation energies of CoSb, Co₂P, Zr₂Co, HfCo₂, FeGe, FeSi and Cr₃Si lay about 0.1 to 0.2 eV per atom above measured ones, but those of Pt's alloys with Cr or Fe (CrPt₃, FePt, FePt₃ and Fe₃Pt) lay about as far below."], "structure": {"cell": {"a": 3.032, "b": 3.131, "c": 8.274}, "sites": [["Ta", "2a", 0, 0, 0], ["Cr", "2b", 0.5, 0, 0.2919], ["B", "2a", 0, 0, 0.7138], ["B", "2b", 0.5, 0, 0.5957]], "relaxed_in": "r²SCAN", "before_relaxation": {"source": "a calculated one from the Alexandria database", "space_group": "Amm2", "cell": {"a": 3.041, "b": 3.143, "c": 8.347}, "sites": [["Ta", "2a", 0, 0, 0], ["Cr", "2b", 0.5, 0, 0.2908], ["B", "2a", 0, 0, 0.7133], ["B", "2b", 0.5, 0, 0.5975]]}}, "values": {"formation_energy_eV_per_atom": -0.574, "energy_above_hull_meV_per_atom": 80, "cohesive_energy_eV_per_atom": 6.53, "band_gap_eV": 0.0, "states_at_fermi_level_per_eV_per_atom": 0.52, "unenhanced_sommerfeld_coefficient_mJ_per_K2_per_mol_of_atoms": 1.23, "density_g_per_cm3": 10.77, "volume_Å3_per_atom": 9.82, "magnetic_order": "none", "formation_energy_with_spin_orbit_eV_per_atom": -0.575, "band_gap_with_spin_orbit_eV": 0.0, "states_at_fermi_level_with_spin_orbit_per_eV_per_atom": 0.51, "dimensions_of_bonding": 3, "is_polar": true, "nearest_neighbours_Å": {"B–B": 1.8, "Cr–B": 2.26, "Ta–B": 2.32}, "neighbours": {"Ta": "7 B (4 at 2.32, 2 at 2.36 and 1 at 2.37 Å), 6 Cr (4 at 2.78 and 2 at 2.85 Å) and 4 Ta (2 at 3.03 and 2 at 3.13 Å)", "Cr": "7 B (2 at 2.26, 4 at 2.27 and 1 at 2.51 Å), 6 Ta (4 at 2.78 and 2 at 2.85 Å) and 2 Cr at 3.03 Å", "B1": "2 B at 1.80 Å (114° apart), 4 Cr at 2.27 Å and 3 Ta (2 at 2.36 and 1 at 2.37 Å)", "B2": "2 B at 1.80 Å (114° apart), 3 Cr (2 at 2.26 and 1 at 2.51 Å) and 4 Ta at 2.32 Å"}, "lowest_mixture_of_other_formulas": [{"formula": "CrB", "space_group": "I4_1/amd", "share_of_atoms": 0.5, "formation_energy_eV_per_atom": -0.424, "structure_is_from": "the Materials Project"}, {"formula": "TaB", "space_group": "Cmcm", "share_of_atoms": 0.5, "formation_energy_eV_per_atom": -0.884, "structure_is_from": "the Materials Project"}], "energy_above_that_mixture_meV_per_atom": 80}, "notes_on_the_results": {"notes": ["The relaxed crystal is itself among the listed phases, one built by analogy with a form of TaMoB₂.", "No state is clearly lower than this one, of those found from 14 collinear starts. With the two compared states relaxed and with the full k-points, this state lies 17.9 meV per Cr below parallel spins."]}, "run_times": {"relaxation_and_ground_state": ["The learned potential PET-OMat, first guess at the structure, which DFT may not use (4 atoms): 11 s on 4 vCPUs (AMD EPYC).", "r²SCAN single point, 15 runs: from 5 s (4 atoms, 216 k-points, spin-polarised) to 25 s (8 atoms, 640 k-points, spin-polarised, light settings) on 4 vCPUs (AMD EPYC), summing to 2.9 min.", "r²SCAN single point, 9 runs (spin-polarised): from 9 s (8 atoms, 486 k-points, light settings) to 61 s (16 atoms, 336 k-points, light settings) on 16 vCPUs (AMD EPYC), summing to 4.0 min.", "r²SCAN relaxation (4 atoms, 864 k-points, 5 steps): 7 s on 4 vCPUs (AMD EPYC).", "r²SCAN relaxation, 6 runs: from 13 s (4 atoms, 864 k-points, spin-polarised, 8 steps) to 29 s (4 atoms, 5,400 k-points, spin-polarised, 6 steps) on 16 vCPUs, summing to 1.8 min.", "r²SCAN single point with band energies (4 atoms, 1,200 k-points, bands at 830 k-points): 13 s on 4 vCPUs (AMD EPYC).", "r²SCAN single point with density of states (4 atoms, 4,000 k-points): 18 s on 4 vCPUs (AMD EPYC).", "r²SCAN+SOC single point with density of states (4 atoms, 4,000 k-points): 18 s on 16 vCPUs (AMD EPYC).", "Together these used 1.9 vCPU-hours."]}}